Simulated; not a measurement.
{"formula": "Ca2Ti7O16", "space_group": "R-3", "property": "spin–orbit splittings at the band edges", "method": {"name": "r²SCAN with spin–orbit coupling", "program": "dft", "known_error": "In our tests on 11 semiconductors with no atom heavier than tellurium, r²SCAN's split-off energies were typically 5% under the measured ones (in Carrier and Wei, arXiv:cond-mat/0403409), while its gaps are usually too narrow, and its spin splittings have had only one test against measurement (Sakano et al., arXiv:1205.3005)."}, "notes": ["The bands, and so the gap, were made self-consistent with spin–orbit coupling, with no atom moved.", "The crystal has an inversion, which with time reversal keeps every level twofold, so no band's spins are split.", "Coordinates of k are in the reciprocal axes of the conventional cell.", "The remaining notes are on the crystal's structure and ground state.", "The gap in r²SCAN is typically 20 to 30% too narrow, by our tests."], "values": {"r²SCAN_gap_without_the_coupling_eV": 2.95, "r²SCAN_gap_with_the_coupling_eV": 2.95, "valence_top_at": "zone-boundary point k = (0, 0, 1.5)", "conduction_bottom_at": "near k = (0.39, −0.33, 1.31)", "valence_spin_splitting_meV": 0, "valence_spin_splitting_coefficient_α_eV_Å": 0, "conduction_spin_splitting_meV": 0, "conduction_spin_splitting_coefficient_α_eV_Å": 0}, "structure": {"cell": {"a": 6.033, "c": 24.752}, "sites": [["Ca", "6c", 0, 0, 0.3327], ["Ti", "3a", 0, 0, 0], ["Ti", "18f", 0.0006, 0.3767, 0.1157], ["O", "6c", 0, 0, 0.2341], ["O", "6c", 0, 0, 0.428], ["O", "18f", 0.0087, 0.7285, 0.9573], ["O", "18f", 0.0186, 0.7327, 0.1367]], "relaxed_in": "r²SCAN", "starting_structure": "a guess, made by putting other elements into another crystal's structure, and relaxing or resizing it with learned potentials"}, "ground_state": {"method": "r²SCAN", "program": "dft", "energy_above_hull_meV_per_atom": 43, "magnetic_order": "none"}, "notes_on_the_results": {"notes": ["Without the coupling, neither edge is a threefold level that lies clear of the other bands, so no split-off energy is given."]}, "run_times": {"this_property": ["r²SCAN+SOC single point with band energies (25 atoms, 49 k-points, with a search for the band edges over many further k-points): 19 s on 16 vCPUs (AMD EPYC)."]}}